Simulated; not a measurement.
{"material": "amorphous Ge₇₀Zr₃₀ oxide", "family": "optical oxide films and glasses", "design": {"base": "Ge", "second": "Zr", "second_percent": 30, "third": null, "third_percent": 0, "fourth": null, "fourth_percent": 0}, "nominal_atomic_percent": {"Ge": 23.33, "O": 66.67, "Zr": 10.0}, "method": "One cell of this glass, which learned potentials quenched from the melt and DFT then relaxed. One cell's values scatter about the glass's. Springs kept the hot anions from pairing. So fast a quench leaves more disorder than a real glass has, and the composition may really crystallise or unmix. VASP then calculated the cells in r²SCAN+rVV10 at one k-point, without spin. A learned potential proposes how the ions follow a strain or a field, and directions in which it slides are pinned. That can leave one cell's modulus a fifth too high. The moduli are Voigt's averages, an upper bound. Neighbours are counted within 1.32 times the cation's usual distance to its three nearest anions, and their means are over the cations. The mean bond length averages each kind of bond's median. The formation energy is from the elements' crystals and molecules, with no correction. The electrons' responses are plain r²SCAN's. The spectrum is of independent electrons on a finer mesh, with the empty bands raised by HSE06's shift. Tauc's line is fitted where α is 30,000 to 200,000 per cm, and no gap is given where it ends well below the cells' lowest transitions. The index is at 633 nm, from ε∞ in a finite field, with that spectrum's dispersion.", "check_against_measurements": {"summary": "Against measurements on dense films and bulk glasses of oxides and oxynitrides, this method's mean error, and its root-mean-square error in a change, were: density 1% low and 5% (45 cases); Young's modulus 18% low and 21% (29 cases); index 1% high and 3% (34 cases); dielectric constant κ 3% low and 37% (76 cases); Tauc gap 13% low and 23% (31 cases, and 1 with no value). Over amorphous materials of all sorts, they were 1% high and 2% for 50 bond lengths, and 1% high and 13% for 53 coordination numbers. No formation energy or thermal conductivity was compared.", "properties": {"density": {"bar": "met", "least_change_taken_as_resolved": "12%"}, "Young's modulus": {"bar": "missed, with an error in a change of 21% (23% among films), against a bar of 11% and 64% for predicting no change", "least_change_taken_as_resolved": "26%"}, "refractive index": {"bar": "missed, with an error in a change of 4.1% among films, against a bar of 3.5% and 19% for predicting no change", "least_change_taken_as_resolved": "7%"}, "dielectric constant κ": {"bar": "missed, with an error in a change of 37% (45% among films), against a bar of 15% and 90% for predicting no change", "least_change_taken_as_resolved": "57%"}, "Tauc gap": {"bar": "missed, with an error in a change of 23%, against a bar of 9% and 39% for predicting no change", "least_change_taken_as_resolved": "26%"}, "mean bond length": {"bar": "missed, with an error in a change of 2.7% among films, against a bar of 2% and 22% for predicting no change", "least_change_taken_as_resolved": "4%"}, "mean coordination number": {"bar": "missed, with an error in a change of 13% (15% among films), against a bar of 10% and 69% for predicting no change", "least_change_taken_as_resolved": "17%"}}}, "known_limit": "In the comparison with measurements, five of nine films with much La or Zr had a calculated κ of 1.6 to 1.8 times the measured one, though two of LaLuO₃ had a third too little. So a rise in κ that comes from adding either may not be real.", "atoms_in_the_cell": {"Ge": 24, "O": 68, "Zr": 10}, "density_g_per_cm3": 4.659, "youngs_modulus_gpa": 82.724, "mean_coordination": 4.882, "mean_bond_length_angstrom": 1.916, "formation_energy_ev_per_atom": -2.281, "bulk_modulus_gpa": 67.316, "shear_modulus_gpa": 31.935, "failures": [], "structure_from_the_learned_potential": {"cubic_cell_side_angstrom": 11.082, "positions_angstrom": {"Ge": [[0.693, 4.763, 7.353], [9.676, 4.391, 5.06], [9.757, 6.395, 2.549], [7.048, 7.99, 2.834], [8.678, 0.394, 0.768], [10.421, 9.639, 5.594], [6.076, 4.254, 10.374], [2.299, 2.372, 5.747], [1.898, 10.819, 7.415], [4.794, 3.123, 1.802], [6.636, 7.175, 9.743], [5.234, 6.411, 7.06], [6.251, 10.917, 2.569], [5.319, 1.062, 5.206], [10.683, 0.416, 9.645], [7.001, 5.44, 4.765], [2.705, 0.348, 10.516], [4.563, 9.411, 6.66], [2.715, 6.169, 9.165], [2.841, 4.84, 3.486], [8.924, 9.775, 8.03], [9.477, 1.79, 7.3], [6.599, 2.499, 7.992], [0.464, 10.233, 1.154]], "O": [[0.485, 8.694, 0.318], [6.381, 1.086, 3.799], [2.756, 9.787, 3.979], [9.051, 1.488, 2.06], [5.989, 3.997, 8.641], [5.63, 9.888, 7.937], [7.293, 9.675, 3.218], [9.701, 10.923, 4.68], [0.214, 8.373, 4.877], [9.579, 9.975, 0.998], [5.986, 2.114, 6.405], [0.947, 1.947, 2.346], [5.756, 8.537, 10.464], [2.103, 3.685, 4.536], [4.47, 4.414, 2.963], [8.95, 0.828, 10.185], [2.517, 2.035, 10.436], [5.79, 5.948, 10.639], [6.174, 1.334, 9.196], [8.31, 2.855, 8.013], [1.759, 3.379, 7.148], [2.734, 6.401, 4.223], [6.956, 7.157, 4.352], [4.675, 3.648, 0.119], [6.957, 11.026, 0.851], [2.884, 7.526, 10.333], [3.434, 2.035, 1.908], [6.407, 2.505, 1.728], [7.906, 9.268, 9.382], [10.306, 9.753, 9.222], [1.937, 4.859, 1.911], [9.694, 3.364, 3.578], [8.116, 4.588, 5.843], [1.598, 10.864, 9.202], [5.581, 5.245, 5.816], [9.246, 8.789, 6.66], [5.579, 7.865, 1.923], [10.024, 2.445, 5.783], [3.768, 1.683, 4.641], [0.294, 7.041, 2.413], [4.151, 5.808, 8.279], [8.578, 7.607, 1.881], [2.069, 5.099, 10.431], [2.855, 1.109, 6.974], [4.625, 10.493, 2.135], [11.07, 5.103, 5.801], [5.135, 10.426, 5.377], [10.715, 6.553, 10.747], [2.338, 10.55, 0.982], [6.603, 7.008, 8.003], [9.352, 5.973, 4.146], [2.704, 7.876, 1.818], [10.841, 3.459, 0.023], [7.111, 4.587, 3.248], [4.217, 10.544, 10.396], [0.298, 10.516, 6.821], [0.531, 10.56, 2.847], [1.511, 6.236, 7.885], [8.538, 0.27, 7.385], [10.859, 1.579, 8.375], [7.753, 3.908, 10.931], [10.463, 4.582, 8.509], [8.333, 6.784, 10.123], [2.889, 9.415, 7.173], [4.67, 7.775, 6.131], [9.378, 5.093, 1.442], [1.279, 1.197, 4.79], [0.266, 0.634, 0.157]], "Zr": [[1.503, 6.662, 0.656], [2.535, 0.515, 3.116], [1.538, 3.083, 0.782], [4.209, 8.825, 0.847], [1.81, 8.084, 3.749], [8.157, 3.485, 2.034], [9.655, 4.801, 10.295], [10.554, 1.425, 3.794], [6.144, 10.525, 9.672], [9.587, 8.276, 10.805]]}}, "structure_relaxed_by_dft": {"cubic_cell_side_angstrom": 11.009, "positions_angstrom": {"Ge": [[0.73, 4.774, 7.289], [9.59, 4.37, 5.053], [9.648, 6.356, 2.506], [7.003, 8.135, 2.794], [8.671, 0.341, 0.727], [10.348, 9.499, 5.542], [5.984, 4.279, 10.358], [2.302, 2.34, 5.697], [1.906, 10.703, 7.342], [4.685, 3.015, 1.85], [6.563, 7.158, 9.655], [5.197, 6.389, 6.94], [6.246, 0.192, 2.493], [5.353, 1.133, 5.239], [10.712, 0.355, 9.551], [6.963, 5.463, 4.652], [2.726, 0.39, 10.426], [4.595, 9.381, 6.593], [2.701, 6.22, 9.057], [2.742, 4.764, 3.455], [8.852, 9.706, 7.966], [9.426, 1.829, 7.327], [6.555, 2.57, 8.017], [0.526, 10.071, 1.138]], "O": [[0.514, 8.575, 0.221], [6.554, 1.18, 3.979], [2.862, 9.677, 4.141], [8.942, 1.427, 2.062], [5.968, 4.093, 8.62], [5.693, 9.877, 7.849], [7.265, 9.826, 3.095], [9.667, 10.784, 4.593], [0.199, 8.192, 4.885], [9.594, 9.872, 1.01], [5.863, 2.23, 6.469], [0.835, 1.726, 2.352], [5.689, 8.529, 10.36], [1.937, 3.566, 4.413], [4.394, 4.311, 3.007], [8.969, 0.786, 10.077], [2.481, 2.074, 10.349], [5.689, 5.972, 10.606], [6.121, 1.432, 9.238], [8.283, 2.912, 8.069], [1.859, 3.435, 7.067], [2.66, 6.325, 4.177], [6.916, 7.195, 4.261], [4.638, 3.621, 0.205], [6.953, 10.909, 0.731], [2.9, 7.546, 10.249], [3.263, 2.019, 1.914], [6.226, 2.145, 1.79], [7.874, 9.164, 9.342], [10.259, 9.637, 9.131], [1.871, 4.749, 1.855], [9.589, 3.339, 3.557], [8.002, 4.55, 5.785], [1.593, 10.782, 9.142], [5.52, 5.24, 5.676], [9.113, 8.715, 6.586], [5.528, 7.924, 1.91], [9.952, 2.467, 5.785], [3.786, 1.709, 4.617], [0.269, 6.96, 2.372], [4.092, 5.783, 8.136], [8.504, 7.599, 1.817], [2.07, 5.112, 10.295], [2.849, 1.091, 6.949], [4.606, 10.617, 2.195], [10.991, 5.11, 5.749], [5.152, 10.424, 5.334], [10.622, 6.432, 10.662], [2.386, 10.448, 0.936], [6.547, 6.997, 7.911], [9.198, 5.928, 4.102], [2.684, 7.844, 1.795], [10.663, 3.352, 0.052], [6.982, 4.513, 3.163], [4.244, 10.545, 10.312], [0.3, 10.369, 6.776], [0.745, 10.126, 2.853], [1.46, 6.303, 7.804], [8.475, 0.307, 7.359], [10.86, 1.567, 8.307], [7.621, 3.815, 10.938], [10.439, 4.495, 8.44], [8.249, 6.68, 10.035], [2.956, 9.331, 7.233], [4.663, 7.761, 6.005], [9.252, 5.026, 1.432], [1.276, 1.105, 4.802], [0.315, 0.589, 0.174]], "Zr": [[1.503, 6.6, 0.624], [2.577, 0.389, 3.148], [1.422, 2.939, 0.835], [4.167, 8.837, 0.824], [1.803, 8.07, 3.725], [8.08, 3.405, 2.027], [9.543, 4.716, 10.19], [10.464, 1.431, 3.848], [6.171, 10.512, 9.609], [9.523, 8.169, 10.719]]}}, "run_times": ["melt and quench on the learned potential PET-MAD-S 1.6, 6 runs (99 to 102 atoms): 5,476 to 8,681 s each on 4 vCPUs (AMD EPYC).", "r²SCAN+rVV10 relaxation in VASP, 6 runs (99 to 102 atoms): 754 to 2,778 s each on 16 vCPUs (AMD EPYC, Intel Xeon).", "r²SCAN response to a field in VASP, 4 runs (99 to 102 atoms): 1,684 to 2,890 s each on 16 vCPUs (AMD EPYC, Intel Xeon).", "r²SCAN+rVV10 force constants in VASP, 4 runs (99 to 102 atoms): 931 to 1,558 s each on 16 vCPUs (AMD EPYC, Intel Xeon).", "r²SCAN+rVV10 elastic constants in VASP, 6 runs (99 to 102 atoms): 1,522 to 2,620 s each on 16 vCPUs (AMD EPYC, Intel Xeon).", "HSE06 levels in VASP, 4 runs (99 to 102 atoms): 302 to 535 s each on 16 vCPUs (Intel Xeon).", "r²SCAN optical spectrum in VASP, 4 runs (99 to 102 atoms): 758 to 1,314 s each on 16 vCPUs (AMD EPYC, Intel Xeon)."]}